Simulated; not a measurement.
{"formula": "Tl3La2BiSe6", "space_group": "C2/m", "property": "Bader charges", "method": {"name": "r²SCAN+rVV10, with Bader's analysis of the density", "program": "our DFT code", "known_error": "In our tests on over 100 crystals, our DFT code's and VASP's mean charges of an element differed by 0.01 e in the median, and by about 0.3 e at most, in perchlorates, where our DFT code's match a calculation with all the electrons."}, "notes": ["A Bader charge is not an oxidation state: in a salt it's usually smaller, and in an alloy it also counts how the atoms share the space.", "Our own script averages the atoms' charges, and gives any maximum of the density on a bond between two like atoms of a non-metal or metalloid to those atoms.", "The values leave out spin–orbit coupling.", "The remaining notes are on the crystal's structure and ground state.", "Without spin–orbit coupling, the gap in r²SCAN+rVV10 of a compound of Pb, Bi or Po can be far wider than the real one, as it is in PbTe and Bi₂Te₃.", "With spin–orbit coupling a gap in r²SCAN+rVV10 is usually too narrow, so it needn't be nearer the real one than the gap without."], "structure": {"cell": {"a": 7.516, "b": 13.02, "c": 7.997, "beta": 108.29}, "sites": [["Tl", "2a", 0, 0, 0], ["Tl", "4g", 0, 0.3312, 0], ["La", "4h", 0, 0.1664, 0.5], ["Bi", "2d", 0, 0.5, 0.5], ["Se", "4i", 0.2442, 0, 0.7183], ["Se", "8j", 0.2361, 0.3356, 0.715]], "relaxed_in": "r²SCAN+rVV10", "starting_structure": "a calculated one from the Alexandria database"}, "values": {"mean_charges_e": {"Tl": 0.56, "La": 1.83, "Bi": 1.16, "Se": -1.08}, "mean_basin_volumes_Å3": {"Tl": 31.6, "La": 22.3, "Bi": 24.2, "Se": 34.7}}, "ground_state": {"method": "r²SCAN+rVV10", "program": "our DFT code", "energy_above_hull_meV_per_atom": 5, "magnetic_order": "none"}, "run_times": {"this_property": ["Our DFT code, r²SCAN+rVV10 single point with Bader charges (12 atoms, 108 k-points): 19 s on 16 vCPUs (Intel Xeon)."]}}